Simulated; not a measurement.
{"formula": "KSrHgI5", "space_group": "C2/c", "property": "relaxed structure and formation energy", "method": {"name": "r²SCAN+rVV10", "program": "our DFT code"}, "notes": ["A learned potential took the relaxation's first steps, and DFT finished it. No distortion of lower symmetry was looked for, except any that an order of spins or orbitals brings, so the crystal may be unstable against one.", "The values with spin–orbit coupling rest on a further run, with no atom moved. All the others leave it out. In our tests on six compounds, our DFT code and VASP differed by 0.01 eV per atom on average in the coupling's effect on the formation energy.", "The hull is built from a list of measured and predicted phases of these elements, in the same method. Most of those were relaxed by a learned potential and then loosely by DFT, which in a few left the potential's cell as it was.", "A label such as I1 counts that element's sites, in the structure's order.", "The formation energy is relative to bcc K, fcc Sr (ferromagnetic in r²SCAN+rVV10, unlike the real metal; the moments lower that metal by about 8 meV per Sr atom), solid Hg and solid I₂.", "Our list of phases has no other structure of this formula, so none was compared.", "The gap of a halide in r²SCAN+rVV10 is typically 25 to 35% too narrow, by our tests.", "With spin–orbit coupling a gap in r²SCAN+rVV10 is usually too narrow, so it needn't be nearer the real one than the gap without."], "structure": {"cell": {"a": 10.375, "b": 13.513, "c": 11.316, "beta": 113.34}, "sites": [["K", "4e", 0, 0.3598, 0.25], ["Sr", "4a", 0, 0, 0], ["Hg", "4e", 0, 0.6803, 0.25], ["I", "4e", 0, 0.1033, 0.25], ["I", "8f", 0.1422, 0.2129, 0.6264], ["I", "8f", 0.1753, 0.439, 0.9594]], "relaxed_in": "r²SCAN+rVV10", "before_relaxation": {"source": "a calculated one from the Alexandria database", "space_group": "C2/c", "cell": {"a": 10.692, "b": 13.882, "c": 11.724, "beta": 114.69}, "sites": [["K", "4e", 0, 0.3482, 0.25], ["Sr", "4a", 0, 0, 0], ["Hg", "4e", 0, 0.679, 0.25], ["I", "4e", 0, 0.0956, 0.25], ["I", "8f", 0.1319, 0.2132, 0.6246], ["I", "8f", 0.175, 0.448, 0.9467]]}}, "values": {"formation_energy_eV_per_atom": -1.234, "energy_above_hull_meV_per_atom": 52, "cohesive_energy_eV_per_atom": 2.59, "band_gap_eV": 2.33, "gap_is_direct": true, "least_direct_gap_eV": 2.33, "density_g_per_cm3": 4.39, "volume_Å3_per_atom": 45.52, "magnetic_order": "none", "formation_energy_with_spin_orbit_eV_per_atom": -1.223, "band_gap_with_spin_orbit_eV": 2.12, "least_direct_gap_with_spin_orbit_eV": 2.12, "dimensions_of_bonding": 3, "is_polar": false, "nearest_neighbours_Å": {"Hg–I": 2.8, "Sr–I": 3.15, "K–I": 3.47}, "neighbours": {"K": "5 I (1 at 3.47, 2 at 3.55 and 2 at 3.59 Å)", "Sr": "6 I (2 at 3.15, 2 at 3.29 and 2 at 3.32 Å) [SrI₆ octahedron, angles 81 to 99°]", "Hg": "4 I (2 at 2.80 and 2 at 2.85 Å) [HgI₄ tetrahedron, angles 100 to 118°]", "I1": "2 Sr at 3.15 Å and 1 K at 3.47 Å", "I2": "1 Hg at 2.80 Å, 1 Sr at 3.29 Å and 1 K at 3.55 Å", "I3": "1 Hg at 2.85 Å, 1 Sr at 3.32 Å and 1 K at 3.59 Å"}, "lowest_mixture_of_other_formulas": [{"formula": "KSr2I5", "space_group": "P2_1/c", "share_of_atoms": 0.5, "formation_energy_eV_per_atom": -1.896, "structure_is_from": "the Materials Project"}, {"formula": "HgI2", "space_group": "Cmc2_1", "share_of_atoms": 0.25, "formation_energy_eV_per_atom": -0.332, "structure_is_from": "the Materials Project"}, {"formula": "K3Hg2I7", "space_group": "Pmc2_1", "share_of_atoms": 0.25, "formation_energy_eV_per_atom": -1.018, "structure_is_by_analogy": true}], "energy_above_that_mixture_meV_per_atom": 52}, "notes_on_the_results": {"notes": ["Through its 6 I, Sr shares corners with 2 Sr (Sr–I–Sr 127°) and 4 Hg. Through its 4 I, Hg shares corners with 4 Sr. That count leaves out K.", "No moments survive from a start with parallel spins.", "The band gap is direct, at Γ."], "on_the_method": {"known_error": "On compounds with a large volume per atom in our tests, it missed measured formation enthalpies by 0.06 eV per atom and volumes by 1.7% on average. Its competing phases and elements may have used any of our builds. Put on one zero, their energies agreed within 0.13 meV per atom in nine of ten, but about one magnetic run in fifty ended in another state."}}, "run_times": {"relaxation_and_ground_state": ["The learned potential PET-MAD, first guess at the structure, which DFT may not use (16 atoms): 10 s on 4 vCPUs (AMD EPYC).", "Our DFT code, r²SCAN+rVV10 single point (16 atoms, 16 k-points, spin-polarised): 8 s on 16 vCPUs (AMD EPYC).", "Our DFT code, r²SCAN+rVV10 single point (16 atoms, 12 k-points): 11 s on 4 vCPUs (AMD EPYC).", "Our DFT code, r²SCAN+rVV10 relaxation, 2 runs (16 atoms): 12 s (63 k-points, 2 steps) and 15 s (16 k-points, 7 steps) on 16 vCPUs (AMD EPYC).", "Our DFT code, r²SCAN+rVV10 single point with band energies (16 atoms, 16 k-points, bands at 56 k-points): 16 s on 16 vCPUs (AMD EPYC).", "Our DFT code, r²SCAN+rVV10 single point with band energies (16 atoms, 16 k-points, bands at 5 k-points): 13 s on 4 vCPUs (AMD EPYC).", "Our DFT code, r²SCAN+rVV10+SOC single point with band energies, 2 runs (16 atoms, 12 k-points): 15 s (with a search for the band edges over many further k-points) and 16 s (bands at 11 k-points) on 16 vCPUs (AMD EPYC).", "Together these used 24 vCPU-minutes."]}}